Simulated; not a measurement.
{"formula": "Ni3Mo2O8(TeO3)", "space_group": "C2/m", "property": "lattice thermal conductivity", "of": {"temperature_K": 300}, "method": {"name": "the phonons' Boltzmann equation with three-phonon, four-phonon and isotope scattering but none by spins, and wave-like tunnelling between branches, on forces from r²SCAN+U", "program": "The DFT code, phono3py 4.13 and FourPhonon 1.3, with our own scripts for the force constants", "known_error": "In our test of r²SCAN near 300 K on 44 crystals that are bonded in three dimensions, it lay typically 13% above single crystals' measured values and 50% above polycrystals', and one in ten was off by a factor of 2. None of those was a metal or a magnet, or held hydrogen."}, "notes": ["The conductivity is a mean over directions, for the perfect lattice as it is at 0 K, whether or not that survives to this temperature.", "The force constants were fitted to the forces in 36 randomly displaced supercells, with Born charges found by perturbation theory with PBEsol+U, on the crystal as relaxed in that, with a U of 4.38 eV on Mo and 6.2 eV on Ni.", "The forces are those of the antiferromagnetic state that was calculated, at 0 K. Heat that the spins carry is left out, and so is their scattering of phonons. That scattering would lower the lattice's part, above all where the spins are disordered. In our test at 300 K, MnF₂, MnO and MnTe, and NiO and Fe₂O₃ with a U, came out at 0.7 to 1.4 times their measured conductivities, but Cr₂O₃ at 3.4 times.", "The strongest bonds set the cubic forces' share, which says little of a loosely held atom.", "The carriers' medians are weighted by the heat that each mode carries, and that of the free path needn't be the product of the other two. These medians follow whichever modes still carry the heat, so more scattering can raise them.", "Branches are counted from the lowest at each wavevector.", "The phonons' mesh has 150 wavevectors, and a listed mode's share of the heat is that of all its equivalent wavevectors together. The modes nearest Γ also stand for the longer waves that the mesh misses, so their shares, and those of the lowest frequencies, depend on the mesh.", "Tunnelling between branches is in the conductivity, and is left out of the shares of the heat and of the medians.", "An element's sites are numbered in the order in which the structure lists them.", "The heat capacity and the diffusivity too are the vibrations' alone.", "Wavevectors q are in the reciprocal axes of the conventional cell.", "The values leave out spin–orbit coupling.", "The remaining notes are on the crystal's structure and ground state.", "In our tests on oxides of divalent Mn or Ni, the gap in r²SCAN with a U was mostly too narrow, by up to 1.8 eV.", "r²SCAN+U can choose the wrong magnetic order, or give one to a crystal that really has none."], "values": {"conductivity_W_per_m_K": 4.7, "conductivity_by_axis_W_per_m_K": {"a": 5.3, "b": 4.9, "c": 3.9}, "principal_conductivities_W_per_m_K": [3.8, 4.9, 5.5], "isotopically_pure_conductivity_W_per_m_K": 4.8, "conductivity_in_100_nm_grains_W_per_m_K": 3.2, "conductivity_by_axis_within_one_100_nm_grain_W_per_m_K": {"a": 3.4, "b": 3.5, "c": 2.5}, "frequency_below_which_heat_is_carried_in_100_nm_grains_cm-1": {"50%": 64, "90%": 167}, "percent_of_heat_by_the_lowest_three_branches_in_100_nm_grains": 65, "lattice_thermal_diffusivity_mm2_per_s": 1.8, "isochoric_heat_capacity_MJ_per_m3_K": 2.57, "heat_carriers": {"median_free_path_nm": 45, "median_speed_km_per_s": 2.8, "median_lifetime_ps": 14, "percent_of_heat_capacity_that_carries_half_the_heat": 0.64}, "frequency_below_which_heat_is_carried_cm-1": {"50%": 56, "90%": 120}, "percent_of_heat_by_frequency_cm-1": {"0 to 40": 16, "40 to 60": 39, "60 to 80": 20, "80 to 100": 10, "100 to 120": 4, "120 to 140": 2, "140 to 160": 1, "160 to 180": 1, "180 to 200": 1, "over 200": 5}, "percent_of_heat_by_branch": {"1": 29, "2": 23, "3": 24, "4": 5, "5": 6, "6": 1, "7 to 102": 13}, "modes_that_carry_the_most_heat": [{"branch": 3, "at": "q = (1/5, 0, 0)", "equivalent_wavevectors": 2, "frequency_cm-1": 43, "speed_km_per_s": 5.9, "lifetime_ps": 46, "percent_of_heat": 6.8}, {"branch": 3, "at": "q = (0, 1/5, 0)", "equivalent_wavevectors": 2, "frequency_cm-1": 44, "speed_km_per_s": 5.6, "lifetime_ps": 26, "percent_of_heat": 3.8}, {"branch": 1, "at": "q = (0, 1/5, 1/3)", "equivalent_wavevectors": 4, "frequency_cm-1": 42, "speed_km_per_s": 3.0, "lifetime_ps": 35, "percent_of_heat": 3.5}, {"branch": 3, "at": "q = (1/5, 1/5, 0)", "equivalent_wavevectors": 4, "frequency_cm-1": 63, "speed_km_per_s": 5.3, "lifetime_ps": 12, "percent_of_heat": 2.8}, {"branch": 1, "at": "q = (1/5, 1/5, −1/3)", "equivalent_wavevectors": 4, "frequency_cm-1": 40, "speed_km_per_s": 2.7, "lifetime_ps": 34, "percent_of_heat": 2.6}, {"branch": 3, "at": "q = (1/5, 0, −1/3)", "equivalent_wavevectors": 2, "frequency_cm-1": 58, "speed_km_per_s": 4.4, "lifetime_ps": 18, "percent_of_heat": 2.4}, {"branch": 2, "at": "q = (1/5, 1/5, 0)", "equivalent_wavevectors": 4, "frequency_cm-1": 32, "speed_km_per_s": 3.0, "lifetime_ps": 30, "percent_of_heat": 2.3}, {"branch": 1, "at": "q = (1/5, 1/5, 0)", "equivalent_wavevectors": 4, "frequency_cm-1": 31, "speed_km_per_s": 3.0, "lifetime_ps": 28, "percent_of_heat": 2.1}], "heat_capacity_weighted_anharmonic_linewidth_percent_of_frequency": 1.7, "cubic_forces_at_classical_thermal_displacements_percent_of_harmonic": 14, "four_phonon_percent_of_heat_carrying_phonons_scattering": 5, "tunnelling_percent_of_conductivity": 8}, "structure": {"cell": {"a": 9.581, "b": 8.772, "c": 10.097, "beta": 103.41}, "sites": [["Ni", "4i", 0.2391, 0, 0.8901], ["Ni", "8j", 0.2379, 0.1755, 0.6322], ["Mo", "4g", 0, 0.2856, 0], ["Mo", "4i", 0.4667, 0, 0.2628], ["Te", "4i", 0.0841, 0, 0.3154], ["O", "4i", 0.1191, 0, 0.692], ["O", "4i", 0.3682, 0, 0.6052], ["O", "4i", 0.3943, 0, 0.0642], ["O", "8j", 0.1157, 0.1633, 0.9429], ["O", "8j", 0.1195, 0.3461, 0.1698], ["O", "8j", 0.1269, 0.3436, 0.6969], ["O", "8j", 0.1349, 0.1657, 0.4325]], "relaxed_in": "r²SCAN+U (U = 2.4 eV on Ni and 2.7 eV on Mo)", "starting_structure": "a measured one from the Crystallography Open Database"}, "ground_state": {"method": "r²SCAN+U", "program": "dft", "energy_above_hull_meV_per_atom": 0, "magnetic_order": "antiferromagnetic"}, "notes_on_the_results": {"notes": ["The direction of the lowest principal value lies 5° from c.", "The conductivity would be 5% higher without four-phonon scattering, and unchanged in the relaxation-time approximation.", "Our own correction for the longest sound waves, which phono3py's mesh samples poorly, gives 16% of the conductivity.", "The grains' walls are taken to scatter every phonon. The conductivity in grains includes 0.39 W/(m K) of tunnelling, which was calculated again with the walls' scattering added to the modes' widths. The values by axis within one grain include tunnelling.", "Tunnelling isn't calculated again for the mean values without four-phonon scattering and with one isotope of each element, but is held at 0.39 W/(m K).", "By the fitted force constants, the lowest optical mode at Γ is 79 cm⁻¹, moving the atoms mostly along b, with 39% of its kinetic energy on Mo (29% on Mo2), 27% on Ni (19% on Ni2) and 26% on O; and the lowest mode of the waves that double the cell, at q = (0, 0, 1/2), is 45 cm⁻¹, moving the atoms mostly along b, with 35% of its kinetic energy on Te, 25% on Ni (23% on Ni2), 21% on O and 19% on Mo (16% on Mo2). A mode can be low because its atoms are heavy, so these shares needn't show which atom is held most loosely.", "A separate calculation of its harmonic spectrum, by frozen waves, found no imaginary mode at its own wavevectors."]}, "run_times": {"this_property": ["Drawing of randomly displaced supercells: 9 s on 4 vCPUs (AMD EPYC).", "r²SCAN+U single point, 40 runs (spin-polarised): from 85 s (204 atoms, 2 k-points) to 12 min (340 atoms, 4 k-points) on 16 vCPUs (AMD EPYC), summing to 2.1 h.", "PBEsol+U single point, 2 runs (68 atoms, spin-polarised): 20 s (15 k-points) and 52 s (60 k-points) on 16 vCPUs (AMD EPYC).", "PBEsol+U relaxation (68 atoms, 15 k-points, spin-polarised, 6 steps): 35 s on 16 vCPUs (AMD EPYC).", "PBEsol+U single point with band energies, 2 runs (68 atoms, 60 k-points, spin-polarised): 2.2 min (bands at 59 k-points) and 2.7 min (bands at 62 k-points) on 16 vCPUs (AMD EPYC).", "PBEsol+U DFPT permittivity and Born charges with their ground state (68 atoms, 3×3×3 k-mesh, further k-points of its own for the field's response, spin-polarised): 6.3 min on 16 vCPUs (AMD EPYC).", "phono3py and FourPhonon, phonon Boltzmann transport with three-phonon scattering and randomly sampled four-phonon processes, after a fit of force constants to given forces (34 atoms, 150 three-phonon q-points): 11 min on 16 vCPUs (AMD EPYC).", "Together these used 40 vCPU-hours."]}}